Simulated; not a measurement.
{"formula": "KF", "space_group": "Pm-3m", "property": "infrared spectrum", "method": {"name": "r²SCAN, from the harmonic vibrations at Γ and the Born charges", "program": "dft", "known_error": "In our tests of r²SCAN on 200 measured infrared and Raman lines of 41 crystals, half of the frequencies were within 1.6% and nine in ten within 7%, soft ones worst, but no intensity was compared with a measurement."}, "notes": ["By symmetry, the optical modes are T1u, seen in infrared spectra alone.", "The lines are at their harmonic, transverse frequencies. Stability away from Γ wasn't calculated. Intensities are areas, averaged over directions and for a mole of the formula as it's written. A relative one has the largest as 100. Only the main shares of the kinetic energy are given.", "The remaining notes are on the crystal's structure and ground state.", "A real form can lie above another if it is made at high pressure or temperature. DFT can also misrank two forms, as r²SCAN puts rutile above anatase, and hcp Co above bcc.", "The gap of a halide in r²SCAN is typically 25 to 35% too narrow, by our tests."], "structure": {"cell": {"a": 3.179}, "sites": [["K", "1a", 0, 0, 0], ["F", "1b", 0.5, 0.5, 0.5]], "relaxed_in": "r²SCAN", "starting_structure": "a calculated one from the Materials Project"}, "values": {"infrared_active_lines": 1, "strongest_line_cm-1": 164, "its_intensity_km_per_mol": 312, "total_intensity_km_per_mol": 312, "highest_polar_longitudinal_frequency_cm-1": 323, "lines": [{"frequency_cm-1": 164, "symmetry": "T1u", "relative_intensity": 100, "raman_active": false, "kinetic_energy": "F 67%, K 33%"}]}, "measured": ["Measured on KF (Fm-3m): zone-centre LO phonon 324 cm⁻¹.", "Measured on KF (cubic, Fm-3m): zone-centre LO phonon 326 cm⁻¹."], "ground_state": {"method": "r²SCAN", "program": "dft", "energy_above_hull_meV_per_atom": 57, "magnetic_order": "none"}, "notes_on_the_results": {"notes": ["The Born charges, as means over directions and each element's atoms, are 1.17 for K and −1.17 for F. A flat surface's strongest phonon polariton, at which the permittivity is −1, lies at 282 cm⁻¹.", "The remaining notes are on the crystal's structure and ground state.", "The crystal lies 57 meV per atom above another structure of this formula, a measured one (COD 9008652) in space group Fm-3m."]}, "run_times": {"this_property": ["r²SCAN DFPT Γ-point phonons, permittivity and Born charges with their ground state (2 atoms, 256 k-points, further k-points of its own for the field's response): 11 s on 4 vCPUs (Intel Xeon)."]}}